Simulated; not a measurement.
{"formula": "NaHS4", "space_group": "P-1", "property": "band gap", "method": {"name": "HSE06, without phonons or spin–orbit coupling, but for the values that name the coupling", "program": "dft", "known_error": "In our tests on 150 semiconductors to which it gave 1 to 4 eV, HSE06 missed the measured gap by 0.3 eV on average, and was up to about 1 eV too narrow in ionic ones."}, "notes": ["Coordinates of k are in the reciprocal axes of the conventional cell."], "caution": "The crystal's structure or ground state is in some doubt; see the notes after the results.", "values": {"band_gap_eV": 1.77, "gap_type": "direct", "valence_top_at": "Γ", "conduction_bottom_at": "Γ", "least_direct_gap_eV": 1.77, "band_gap_with_spin_orbit_eV": 1.76}, "structure": {"cell": {"a": 5.498, "b": 5.707, "c": 8.896, "alpha": 85.3, "beta": 78.61, "gamma": 81.26}, "sites": [["Na", "2i", 0.1919, 0.4759, 0.1473], ["H", "2i", 0.2446, 0.2806, 0.5309], ["S", "2i", 0.0367, 0.3224, 0.468], ["S", "2i", 0.3345, 0.4574, 0.8108], ["S", "2i", 0.2231, 0.9747, 0.1223], ["S", "2i", 0.4456, 0.0999, 0.8185]], "relaxed_in": "r²SCAN+rVV10", "starting_structure": "a calculated one from the Alexandria database"}, "ground_state": {"method": "r²SCAN+rVV10", "program": "dft", "energy_above_hull_meV_per_atom": 67, "band_gap_eV": 1.31, "magnetic_order": "none"}, "notes_on_the_results": {"notes": ["The conduction bands are as low at the zone-boundary point k = (0, 0, 0.5), to within 0.01 eV.", "The gap with spin–orbit coupling is HSE06's, less the 0.01 eV that the coupling takes from the gap in r²SCAN on this structure.", "The remaining notes are on the crystal's structure and ground state.", "The crystal's relaxation moved far from the starting structure."]}, "run_times": {"this_property": ["HSE06 single point with band energies (12 atoms, 60 k-points, bands at 8 k-points): 12 s on 16 vCPUs (AMD EPYC).", "r²SCAN single point (12 atoms, 32 k-points): 8 s on 4 vCPUs (Intel Xeon).", "r²SCAN single point (12 atoms, 168 k-points): 8 s on 16 vCPUs (Intel Xeon).", "r²SCAN single point with band energies (12 atoms, 32 k-points, bands at 155 k-points): 11 s on 16 vCPUs (Intel Xeon).", "r²SCAN single point with band energies (12 atoms, 32 k-points, bands at 15 k-points): 11 s on 4 vCPUs (Intel Xeon).", "r²SCAN+SOC single point with band energies (12 atoms, 32 k-points, with a search for the band edges over many further k-points): 12 s on 16 vCPUs (Intel Xeon).", "Together these used 13 vCPU-minutes.", "Of these, the runs added for a study of the band edges with spin–orbit coupling (methods run: r²SCAN, r²SCAN+SOC) used 9.5 vCPU-minutes.", "A calculation may also rest on runs that weren't added for it."]}}